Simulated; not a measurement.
{"formula": "AcGeMoO6", "space_group": "P312", "property": "Bader charges", "method": {"name": "r²SCAN+U (U = 2.7 eV on Mo), with Bader's analysis of the density", "program": "our DFT code", "known_error": "In our tests on over 100 crystals, our DFT code's and VASP's mean charges of an element differed by 0.01 e in the median, and by about 0.3 e at most, in perchlorates, where our DFT code's match a calculation with all the electrons."}, "notes": ["A Bader charge is not an oxidation state: in a salt it's usually smaller, and in an alloy it also counts how the atoms share the space.", "Our own script averages the atoms' charges, and gives any maximum of the density on a bond between two like atoms of a non-metal or metalloid to those atoms.", "The values leave out spin–orbit coupling.", "The remaining notes are on the crystal's structure and ground state.", "The gap in r²SCAN+U may be too narrow, but a U on Mo or W can also open a gap in a crystal that is really a metal.", "r²SCAN+U can choose the wrong magnetic order, or give one to a crystal that really has none.", "A U can give moments to a compound with one d electron that really has none, as it does the metal SrVO₃, and VO₂, whose ions really pair."], "structure": {"cell": {"a": 5.174, "c": 5.308}, "sites": [["Ac", "1a", 0, 0, 0], ["Ge", "1d", "1/3", "2/3", 0.5], ["Mo", "1f", "2/3", "1/3", 0.5], ["O", "6l", 0.0106, 0.395, 0.2961]], "relaxed_in": "r²SCAN+U (U = 2.7 eV on Mo)", "starting_structure": "a calculated one from the Alexandria database"}, "values": {"mean_charges_e": {"Ac": 2.43, "Ge": 2.53, "Mo": 2.66, "O": -1.27}, "mean_basin_volumes_Å3": {"Ac": 22.6, "Ge": 6.1, "Mo": 9.5, "O": 14.2}}, "ground_state": {"method": "r²SCAN+U", "program": "our DFT code", "energy_above_hull_meV_per_atom": 35, "magnetic_order": "antiferromagnetic"}, "run_times": {"this_property": ["Our DFT code, r²SCAN+U single point with Bader charges (18 atoms, 256 k-points, spin-polarised): 68 s on 16 vCPUs (Intel Xeon)."]}}